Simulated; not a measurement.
{"fragment": "SiH2OH", "formula": "SiH3O", "face": "Ru(10-11)", "about": "Part of a network of reactions for the thermal atomic layer deposition of Ru on itself. The slab was cut from the crystal at rev-vdW-DF2's lattice (a = 2.711, c = 4.276 Å), and is 6.5 Å thick, with its lowest 50% of atoms held. In rev-vdW-DF2 its surface energy is 10% above that of the lowest face that was tried, (0001). In rev-vdW-DF2's tests of this slab with Cl, CO and an adatom, a finer k-mesh than the energies' moved an energy of adsorption by up to 0.02 eV (1.0%), a wider cell (where the site was the same) by 0.008 eV (0.4%), and more held layers by 0.09 eV (4.8%), where the percentages are of those energies' mean size.", "method": "Plane-wave PAW DFT. rev-vdW-DF2 made the structures and vibrations, from starts that learned potentials proposed, and r²SCAN+rVV10, optB88-vdW and RPBE are single points on those structures. optB88-vdW is close kin to rev-vdW-DF2, so their agreement shows little, and RPBE has no dispersion, so it binds large fragments too weakly. A star marks what is adsorbed. Each fragment is alone in its cell on a clean face, where a film that grows is crowded and rough. Energies are electronic, with no zero-point energy unless they say so. The slab is Ru56, with its lowest 28 atoms held, in a cell of 0.93 nm² by 22.5 Å, with a dipole correction. Its k-mesh is 2×2 shifted for structures and 3×3 for energies, which are extrapolated from a Gaussian smearing of 0.2 eV. Each energy had a search for lower electronic states. rev-vdW-DF2's also tested for a magnet, and the other methods have spin only where it found one. Free molecules and solids were relaxed in rev-vdW-DF2 too, in cells and meshes of their own, and each method has one cutoff for them and the slab. Atoms count as bonded within 1.22 times the sum of their covalent radii plus 0.1 Å, and hollows of different stacking aren't told apart. Wavenumbers are with the slab held still, so by the reduced mass the stretch of a bond to one of its atoms is too low, by up to about half where that atom is much the lighter.", "search": "The learned potential PET-MAD relaxed 40 starts, which were made by docking it at random sites. It then tried 16 changes to the lowest. Another learned potential relaxed 96 more starts. DFT relaxed 6 of the proposed structures.", "known_errors": ["Against 9 binding energies of H, O and small molecules on Ru, Rh and Ir, derived from measurements, the mean absolute error was 0.33 eV (29% of the mean size) in rev-vdW-DF2, 0.49 (43%) in r²SCAN+rVV10, 0.33 (29%) in optB88-vdW and 0.29 (25%) in RPBE. In rev-vdW-DF2, all of them were too strong. RPBE's error is mostly that of NH₃ and two alkanes, which it binds too weakly or not at all. In rev-vdW-DF2, 7 differences between them of over 0.2 eV (0.61 on average) were 25% off, and 100% had the right sign. So rev-vdW-DF2 missed our pass mark (0.2 eV and 25%, with differences under 50% off and 85% right in sign). Trends between faces are barely tested. No measured case had a halogen, a precursor or a large ligand, or was on Mo or a compound.", "A random 75 early fragments were searched again, about three times as hard and from another seed. In rev-vdW-DF2 that found a state over 0.1 eV lower (3% of a mean formation energy) in 6 of them, by at most 0.8 eV. The larger ones among them had had about 50 to 65 starts on PET-MAD, where later ones have 112."], "first_starts_that_became_something_else_on_PET-MAD": {"SiOH* + 2 H*": 24, "SiHOH* + H*": 7, "OH* + SiH* + H*": 1}, "formation_energy_eV": {"reaction": "H2O(g) + SiH4(g) → SiH2OH* + 1.5 H2(g)", "rev-vdW-DF2": -3.39, "r²SCAN+rVV10": -3.81, "optB88-vdW": -3.24, "RPBE": -2.61, "range": "1.20 eV, 37% of their mean size (0.57 eV without RPBE)", "signs": "agree"}, "in_rev-vdW-DF2": {"bonded": "Si to 3 Ru; H to 1 Ru (×2)", "bonds_to_the_slab_Å": {"Si3–Ru(s)": [2.35, 2.38, 2.38], "H4–Ru(s)": [1.72], "H5–Ru(s)": [1.69]}, "own_bonds_Å": {"O1–H2": 0.97, "O1–Si3": 1.64, "Si3–H4": 1.78, "Si3–H5": 1.86}, "bader_charge_e": 0.22, "bader_charges_e": {"O1": -1.38, "H2": 0.58, "Si3": 1.69, "H4": -0.38, "H5": -0.3}, "work_function_eV": {"clean": 5.2, "with_it": 4.94}, "d_band_centre_of_the_bonded_atoms_when_clean_eV": -1.38, "largest_move_of_a_slab_atom_Å": 0.15, "wavenumbers_cm-1": "87 101 158 214 255 290 337 380 599 780 836 903 1650 1728 3718", "poses_and_their_eV_above_it_on_the_structures_mesh": [["Si to 3 Ru; H to 1 Ru (×2)", 0.0], ["O to 1 Ru; Si to 3 Ru; H to 1 Ru", 0.37], ["O to 1 Ru; Si to 3 Ru; H to 1 Ru", 0.38], ["O to 1 Ru; Si to 3 Ru; H to 1 Ru", 0.5]], "structure_Å": "O1 0.00 0.00 3.30; H2 -0.66 -0.63 3.62; Si3 0.34 -0.04 1.70; H4 1.45 1.35 1.81; H5 1.57 -1.45 1.78; Ru(s) -0.92 -0.04 -0.29; Ru(s) 1.38 -1.48 0.10; Ru(s) 1.37 1.39 0.10"}, "doubts": ["Some of these results are doubtful; see the notes after them."], "notes_on_the_results": {"doubts": ["In DFT 2 of its 6 starts didn't stay whole, and the lowest of those became SiHOH* + H*, so this minimum may be a high and short-lived one, whose energy is no guide to how strongly the face binds it."]}, "run_times": ["a search for a fragment's poses with the learned potential PET-MAD (61 atoms): 120 s on 16 vCPUs (AMD EPYC).", "relaxations with a learned potential, and not DFT (61 atoms): 16 s on one shared H100.", "rev-vdW-DF2 relaxation of a slab, 7 runs (56 to 61 atoms): 27 to 87 s each on 16 vCPUs (AMD EPYC, Intel Xeon).", "rev-vdW-DF2 single point on a slab, with a search for lower electronic states, 3 runs (56 to 61 atoms): 19 to 250 s each on 16 vCPUs (AMD EPYC).", "r²SCAN+rVV10 single point on a slab, with a search for lower electronic states, 2 runs (56 to 61 atoms): 134 to 139 s each on 16 vCPUs (AMD EPYC).", "optB88-vdW single point on a slab, with a search for lower electronic states, 2 runs (56 to 61 atoms): 45 to 123 s each on 16 vCPUs (AMD EPYC, Intel Xeon).", "RPBE single point on a slab, with a search for lower electronic states, 2 runs (56 to 61 atoms): 38 to 65 s each on 16 vCPUs (AMD EPYC, Intel Xeon).", "rev-vdW-DF2 force constants of an adsorbate by finite differences in the DFT code (61 atoms): 403 s on 16 vCPUs (Intel Xeon)."]}